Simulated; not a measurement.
{"formula": "Fr2UTe3O12", "space_group": "R-3m", "property": "altermagnetism and spin splitting", "method": {"name": "r²SCAN", "program": "dft", "known_error": "Its classing of a given order agreed with a second analysis for all 137 antiferromagnets in our tests, so it is as sure as the calculated order and structure."}, "notes": ["These values belong to the calculated collinear order, which may well not be the real one, and another order would have others.", "The values leave out spin–orbit coupling.", "The remaining notes are on the crystal's structure and ground state.", "Nearly all the compounds of Fr from which the hull is built are copies of like elements' compounds, so a missing competing phase is likelier than usual.", "A partly filled 5f shell has several states in r²SCAN, and a calculation can end in one that is up to 0.1 eV per atom above the lowest, with another gap and another ranking of the magnetic orders.", "The moments on uranium are the spins alone, without the orbital moment, which opposes the spin and is usually as large or larger. The real moments on uranium, and their order, may be quite different, or they may vanish.", "r²SCAN can give a metal moments that are too large, or that the real one lacks, and can choose the wrong order."], "caution": "The crystal's structure or ground state is in some doubt; see the notes after the results.", "structure": {"cell": {"a": 7.379, "c": 19.05}, "sites": [["Fr", "6c", 0, 0, 0.3789], ["U", "3a", 0, 0, 0], ["Te", "9d", 0.5, 0, 0.5], ["O", "18h", 0.1291, 0.8709, 0.1843], ["O", "18h", 0.1349, 0.8651, 0.9327]], "relaxed_in": "r²SCAN", "starting_structure": "a guess, made by putting other elements into another crystal's structure, with its cell estimated from like compounds, by learned potentials and a fit to DFT's volumes"}, "values": {"is_altermagnet": false, "largest_spin_moment_within_a_sphere_μB": 0.95}, "ground_state": {"method": "r²SCAN", "program": "dft", "energy_above_hull_meV_per_atom": 0, "magnetic_order": "antiferromagnetic", "kind_of_order_is_decided_in_this_method": false}, "notes_on_the_results": {"notes": ["In the calculated order, spins are opposed in 2/3 of the U–U pairs at 7.38 Å and in 1/3 at 7.65 Å. The real crystal's pattern can be another.", "It isn't an altermagnet, since a translation takes one spin's atoms to the other's, which makes the two spins' bands the same at every k-point. None of the orders that were searched is one.", "The remaining notes are on the crystal's structure and ground state.", "The magnetic order is undecided, since the lowest states are too close to rank with confidence.", "The ground state's Fermi level lies about 0.7 eV above a gap of about 1.7 eV, with 4 electrons between them for every 36 atoms. r²SCAN puts the filled 5f levels of uranium too high and the empty ones too low, which can close a gap. Such salts are usually insulators, so the real crystal may well have a gap."]}}